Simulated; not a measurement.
{"formula": "K8CaTe6", "space_group": "I-42m", "property": "plasma frequency and Fermi velocity", "method": {"name": "r²SCAN+rVV10", "program": "The DFT code and BoltzTraP2 26.3.1", "known_error": "In our tests on 28 metals, its plasma frequencies missed the measured ones by 13% in the median and were mostly too high, most of all in the magnets Fe and FeSn, at 1.7 and 2.6 times the measured."}, "notes": ["BoltzTraP2 interpolated the bands from 15378 irreducible k-points. The sums over the Fermi surface are at 300 K, without spin–orbit coupling. The plasma frequency is Drude's, unscreened. All electrons are taken to have one mean free path λ, which isn't calculated. Correlations that make electrons heavier are left out."], "caution": "Some of these results are doubtful; see the notes after them.", "values": {"plasma_frequency_eV": 2.11, "rms_fermi_velocity_1e5_m_per_s": 3.66, "resistivity_times_mean_free_path_1e-16_ohm_m2": 119, "lowest_plasma_frequency_eV": 0.25, "highest_plasma_frequency_eV": 3.65, "resistivity_times_mean_free_path_along_best_axis_1e-16_ohm_m2": 48.5, "resistivity_times_mean_free_path_along_worst_axis_1e-16_ohm_m2": 437}, "structure": {"cell": {"a": 13.376, "c": 6.107}, "sites": [["K", "16j", 0.0892, 0.2743, 0.265], ["Ca", "2a", 0, 0, 0], ["Te", "4c", 0, 0.5, 0], ["Te", "8i", 0.148, 0.148, 0.7726]], "relaxed_in": "r²SCAN+rVV10", "starting_structure": "a calculated one from the Materials Project"}, "ground_state": {"method": "r²SCAN+rVV10", "program": "dft", "energy_above_hull_meV_per_atom": 11, "magnetic_order": "none"}, "notes_on_the_results": {"notes": ["The plasma frequency is 0.25 eV in the ab plane and 3.65 along c, with a root mean square of 2.11. On their own k-mesh, these sums have 0.47 states per eV and atom at the Fermi level.", "The resistivity times λ is 437 × 10⁻¹⁶ Ω m² in the ab plane and 48.5 along c, with a harmonic mean of 119.", "Its free electrons move almost only along one direction. Such a metal often opens a gap by a Peierls distortion, which needs a larger cell or less symmetry than the relaxation allows.", "The remaining notes are on the crystal's structure and ground state.", "Spin–orbit coupling takes the ground state's density of states at the Fermi level from 0.28 to 0.00 per eV per atom."]}, "run_times": {"this_property": ["r²SCAN+rVV10 single point with band energies, 24 runs (15 atoms, 45 k-points): from 17 s (bands at 26 k-points) to 7.2 min (bands at 1,922 k-points) on 16 vCPUs, summing to 73 min.", "BoltzTraP2, band interpolation and Boltzmann transport, 6 runs (15 atoms, 8 bands): from 4 s (26 irreducible k-points) to 33 s (1,851 irreducible k-points) on 4 vCPUs (AMD EPYC), summing to 61 s.", "BoltzTraP2, band interpolation and Boltzmann transport, 2 runs (15 atoms, 8 bands): 2.3 min (5,280 irreducible k-points) and 19 min (15,378 irreducible k-points) on 32 vCPUs (Intel Xeon).", "Together these used 31 vCPU-hours."]}}